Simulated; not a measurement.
{"formula": "Ru2Sn3", "space_group": "Pcca", "property": "optical response and colour of a metal", "method": {"name": "r²SCAN", "program": "dft", "known_error": "In our tests on 21 metals, its reflectance near 633 nm missed the measured one by 4 percentage points in the median, but by 19 to 28 in copper, TiN and AuAl₂, and in an earlier test by 38 in VN."}, "notes": ["The spectrum is that of independent particles, without local fields or spin–orbit coupling. The free electrons' damping isn't calculated, but taken as 0.1 eV. The transitions between bands are smeared by 0.1 eV, and their lifetimes, which would smooth peaks and dips, are left out.", "A reflectance is a flat surface's at normal incidence, and the colour is that of its mirror reflection in daylight. They and ε are means over polarisations. The film is free-standing and has that mean ε, and the sunlight is AM1.5G. The sphere is far smaller than the wavelength, and a value for a range is a mean over photon energy."], "caution": "Some of these results are doubtful; see the notes after them.", "values": {"unscreened_plasma_energy_of_free_electrons_eV": null, "polarisation_of_plasmon_and_onset": "none, as they are those of the mean ε", "lowest_plasmon_eV": null, "interband_onset_eV": 0.83, "reflectance_percent": {"450 nm": 47, "550 nm": 49, "633 nm": 49, "650 nm": 49}, "permittivity_at_633_nm": {"ε1": 14, "ε2": 21}, "interband_ε2": {"0.5 eV": 0.15, "0.75 eV": 0.48, "1 eV": 4.5, "1.25 eV": 24, "1.5 eV": 27, "2 eV": 21, "3 eV": 17, "5 eV": 19}, "colour_CIELAB": {"L*": 75, "a*": 0, "b*": 2, "C*": 2}, "sunlight_absorbed_by_an_opaque_piece_percent": 50, "daylight_through_a_10_nm_film_percent": 21, "width_of_hyperbolic_range_eV": 0.0, "absorption_of_a_small_sphere_in_water_um2_per_um3": {"400 to 700 nm": 9.0, "700 to 1350 nm": 2.2}, "mean_interband_ε2_from_800_to_2500_nm": 12}, "structure": {"cell": {"a": 6.187, "b": 6.203, "c": 9.974}, "sites": [["Ru", "4d", 0.25, 0, 0.0631], ["Ru", "4e", 0.25, 0.5, 0.1888], ["Sn", "4c", 0, 0.1552, 0.25], ["Sn", "8f", 0.0838, 0.3023, 0.9175]], "relaxed_in": "r²SCAN", "starting_structure": "a guess, made by putting other elements into another crystal's structure, and relaxing or resizing it with learned potentials"}, "ground_state": {"method": "r²SCAN", "program": "dft", "energy_above_hull_meV_per_atom": 0, "magnetic_order": "none"}, "notes_on_the_results": {"notes": ["In this method it is a semimetal, whose few free carriers depend on how the Fermi level is smeared. Their plasma energy comes out about 0.6 eV (0.5 along a, 0.5 along b and 0.7 along c), which is too rough to count as a value, and the plasmon gets none either.", "Up to 8 eV, the mean ε₂ of the transitions between bands has local peaks of 29 at 1.4 eV and 21 at 4.8 eV. It first reaches 1 at 0.83 eV.", "At 633 nm, depending on the polarisation, it reflects 46% along a, 49% along b and 52% along c, a contrast of 6 points.", "The absorption of a small sphere of it in water has no strong, clear peak between 0.5 and 5 eV, but rises to 28 μm² per μm³ by 5 eV. The sphere's plasmon needs ε₁ near −3.5 and a small ε₂.", "From 4.61 eV to 4.84 eV, ε₁ is negative for one polarisation and positive for another. But to count as hyperbolic it has to be larger in size than ε₂ in both, and no such range is 0.05 eV wide. Within that stretch it comes nearest at 4.78 eV, where ε is 1.3 + 22i along a, 1.3 + 21i along b and −1.3 + 19i along c.", "The remaining notes are on the crystal's structure and ground state.", "The ground state's bands, in r²SCAN, touch or overlap only slightly, and that functional can close a real gap.", "Spin–orbit coupling takes the ground state's density of states at the Fermi level from 0.04 to 0.00 per eV per atom."]}, "run_times": {"this_property": ["r²SCAN single point with independent-particle optics (20 atoms, 150 k-points, 75-point k-mesh for the optics, 299 bands, k·p interpolation between the k-points): 1.8 min on 16 vCPUs (Intel Xeon)."]}}